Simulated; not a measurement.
{"series": "Al in place of the oxide's cation, in a stack of amorphous HfO₂ between Ti₃AlC(001) electrodes, by its depth", "what_changes": "its depth", "about": "These values are gathered from the members' own records, and the series may have further members that aren't given here. A pair of members is compared in the methods that have both. The methods disagree on it if two put it in opposite orders, each by more than any stated margin, and it's otherwise too close to tell if one is within that margin. Signs are counted likewise. A percentage is null where the mean size is within the margin. Agreement between methods doesn't show that they're right.", "quantities": [{"quantity": "the formation energy at the electrode's Fermi level, with atoms from their elements, in eV", "methods_and_checks": ["Plane-wave PAW DFT, with waves that fade out about a cutoff of 510 eV and end at 561, a shifted 2×2×1 k-mesh and 0.2 eV of Gaussian smearing, extrapolated to none. The meta-GGA r²SCAN relaxed all the atoms, and so did the screened hybrid HSE06 for a defect that was put over 3.5 Å into the oxide. The other values, with the meta-GGA LAK's and the GGA PBEsol's, are single points on r²SCAN's structures. Each functional's last run had a search for lower electronic states, and a free spin unless a note says otherwise. A hybrid gives the oxide the widest gap of these, and is the least suited to the metal. Against 10 measured barriers for electrons, in stacks with stoichiometric interfaces, HSE06 was 1.34 eV off on average (42% of their size), mostly too low. That failed our check, as it did no better between like cases than predicting no change. Against 8 measured barriers for electrons, in stacks with oxidised interfaces, HSE06 was 0.80 eV off on average (25% of their size), mostly too low. That failed our check, as it did no better between like cases than predicting no change. A defect's shift of the barrier had the measured sign in 9 of 9 cases in HSE06, as a median over sites, though 7 of those medians were under 0.1 eV. No formation energy or size of a shift was checked. The members also differ in their sites' own bonding. The cell is neutral, so any charge on the defect comes from the electrodes, whose Fermi level sets it. Every value is for this cell's 7.2 × 10¹³ defects per cm², with no correction to a lone defect. Inside the oxide that density favours smaller charges, lowers a positive defect's levels and raises a negative one's. No value has vibrations or temperature."], "members": [{"member": "2.9 Å from the electrode's outer plane at interface 1, where Hf170 had five O and one Al", "note": "In r²SCAN the bonding also changed over 5 Å from the defect (Hf116–O159 and O159–Hf228), which is particular to this model, and the bands' shifts include that dipole. Atoms there moved by up to 0.9 Å, so in another cell the energy could differ by half an eV or more. The barrier's shift is this form's, and not the defect's in general. In r²SCAN another form, in which no atom has left its site, is 0.19 eV higher, and at this cell's density shifts it by −0.05 eV instead of −0.20. In r²SCAN and PBEsol the oxide's inner atoms hold a little charge at the Fermi level, in the tails of the electrode's states or in states of their own. With a free spin HSE06 makes a false magnet of this electrode (0.10 μB on its average atom), so its values here have no spin. In LAK the spins of far atoms differ from the clean stack's, which adds noise to that energy.", "HSE06": 1.07, "LAK": 1.28, "r²SCAN": 1.26, "PBEsol": 1.3}, {"member": "9.1 Å from the electrode's outer plane at interface 2, in the amorphous HfO₂, where Hf141 had seven O", "note": "Its charge state is −1 in HSE06, LAK and r²SCAN. In r²SCAN the oxide's inner atoms hold a little charge at the Fermi level, in the tails of the electrode's states or in states of their own. With a free spin HSE06 makes a false magnet of this electrode (0.10 μB on its average atom), so its values here have no spin. In LAK the spins of far atoms differ from the clean stack's, which adds noise to that energy.", "HSE06": 0.83, "LAK": 0.49, "r²SCAN": 0.77}], "agreement": {"margin": 0.05, "all methods": {"on_each_member's_sign": {"agree": 2, "disagree": 0}, "on_each_pair's_order": {"agree": 1, "disagree": 0}}, "LAK against HSE06": {"on_each_member's_sign": {"agree": 2, "disagree": 0}, "on_each_pair's_order": {"agree": 1, "disagree": 0}, "mean_difference": -0.065, "mean_absolute_difference_as_percent_of_the_mean_size": 28.9, "mean_absolute_difference_in_changes_between_members_as_percent_of_their_mean_size": 229.2}, "r²SCAN against HSE06": {"on_each_member's_sign": {"agree": 2, "disagree": 0}, "on_each_pair's_order": {"agree": 1, "disagree": 0}, "mean_difference": 0.065, "mean_absolute_difference_as_percent_of_the_mean_size": 13.2, "mean_absolute_difference_in_changes_between_members_as_percent_of_their_mean_size": 104.2}}}]}